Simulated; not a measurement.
{"formula": "CeMgTl", "space_group": "P-62m", "property": "surface energy and work function", "of": {"face": "(0 0 0 1)", "terminations": ["Ce3Tl, with Mg3Tl2 at 2.40 Å beneath it as cut", "Mg3Tl2, with Ce3Tl at 2.40 Å beneath it as cut"]}, "method": {"name": "r²SCAN on a slab", "program": "dft"}, "notes": ["The cut breaks 17.2 Ce–Mg (3.52 to 3.75 Å), 11.5 Ce–Tl (3.33 Å) and 5.7 Mg–Tl (3.05 Å) bonds per nm², for the two new faces together.", "The slab's two sides differ, so its energy and stress are their means, and any pair of numbers is in the order of the terminations.", "The slab is bare and stoichiometric. A learned potential (PET-OMat) chose its cut and starting positions, from which r²SCAN relaxed it, with its middle held.", "The values leave out spin–orbit coupling.", "The remaining notes are on the crystal's structure and ground state.", "r²SCAN leaves the 4f electron of trivalent Ce at the Fermi level, which can make an insulator a metal. A partly filled 4f shell has several states in r²SCAN, and a calculation can end in one that is up to 0.1 eV per atom above the lowest.", "r²SCAN can give a metal moments that are too large, or that the real one lacks, and can choose the wrong order."], "caution": "Some of these results are doubtful; see the notes after them.", "structure": {"cell": {"a": 7.777, "c": 4.794}, "sites": [["Ce", "3f", 0.4262, 0, 0], ["Mg", "3g", 0.7584, 0, 0.5], ["Tl", "1a", 0, 0, 0], ["Tl", "2d", "1/3", "2/3", 0.5]], "relaxed_in": "r²SCAN", "starting_structure": "a measured one from the Crystallography Open Database", "slab": {"atoms": 36, "thickness_A": 19.2, "surface_cell": {"a": 7.78, "b": 7.78, "gamma": 120.0}}}, "values": {"mean_surface_energy_J_per_m2": null, "work_function_eV": null}, "ground_state": {"method": "r²SCAN", "program": "dft", "energy_above_hull_meV_per_atom": 0, "magnetic_order": "antiferromagnetic"}, "notes_on_the_results": {"notes": ["Those differ slightly, which adds to the error of any difference between the runs, and can by itself fail a check.", "The slab, or the cell that it's set against, may not have kept the crystal's state of spins and orbitals. So its figures are unreliable, and none is given as a value.", "The remaining notes are on the crystal's structure and ground state.", "Spin–orbit coupling takes the ground state's density of states at the Fermi level from 0.06 to 0.09 per eV per atom."], "on_the_method": {"known_error": "None applies, since it gives no value."}}, "run_times": {"this_property": ["The learned potential PET-OMat, first guess at the structure, which DFT may not use (18 atoms): 9 s on 4 vCPUs (Intel Xeon).", "The learned potential PET-OMat, screening and relaxations of candidate slabs, 5 runs: from 49 s (at most 96 atoms, 1 face) to 2.9 min (at most 96 atoms, 9 faces) on 16 vCPUs (AMD EPYC), summing to 7.6 min.", "r²SCAN relaxation in a fixed cell, with its SCF unconverged, 4 runs (spin-polarised, cell with vacuum): from 17 min (36 atoms, 20 k-points) to 2.5 h (54 atoms, 15 k-points) on 16 vCPUs, summing to 4.4 h.", "r²SCAN relaxation in a fixed cell, 2 runs (36 atoms, spin-polarised, cell with vacuum): 75 min (25 k-points, 7 steps) and 2.1 h (20 k-points, 6 steps) on 32 vCPUs (Intel Xeon).", "r²SCAN single point, with its SCF unconverged, 2 runs (36 atoms, spin-polarised, cell with vacuum): 47 min (42 k-points) and 4.2 h (49 k-points) on 16 vCPUs.", "r²SCAN single point, 2 runs (36 atoms, spin-polarised, cell with vacuum): 65 min (49 k-points) and 4.6 h (42 k-points) on 32 vCPUs (Intel Xeon).", "r²SCAN single point, 2 runs (18 atoms, spin-polarised): 2.4 min (7×7×7 k-mesh) and 9.3 min (420 k-points) on 16 vCPUs.", "r²SCAN relaxation in a fixed cell (54 atoms, 15 k-points, spin-polarised, cell with vacuum, 10 steps): 22 min on 16 vCPUs (Intel Xeon).", "r²SCAN single point, 2 runs (spin-polarised): 3.4 min (18 atoms, 476 k-points) and 23 min (54 atoms, 28 k-points, cell with vacuum) on 16 vCPUs.", "r²SCAN relaxation in a fixed cell, out of memory (54 atoms, 15 k-points, spin-polarised, cell with vacuum): 2 s on 32 vCPUs (Intel Xeon).", "Together these used 457 vCPU-hours.", "These runs were for 4 cuts of its faces together."]}}